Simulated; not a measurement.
{"formula": "RhPtSn4", "space_group": "P4/mmm", "property": "relaxed structure and formation energy", "method": {"name": "r²SCAN", "program": "our DFT code", "known_error": "On alloys and other crystals with few anions or none in our tests, it missed measured formation enthalpies by 0.05 eV per atom and volumes by 1.5% on average. Its competing phases and elements may have used one too. Put on one zero, their energies agreed within 0.13 meV per atom in nine of ten, but about one magnetic run in fifty ended in another state."}, "notes": ["A learned potential took the relaxation's first steps, and DFT finished it. No distortion of lower symmetry was looked for, except any that an order of spins or orbitals brings, so the crystal may be unstable against one.", "The values with spin–orbit coupling rest on a further run, with no atom moved. All the others leave it out. In our tests on six compounds, our DFT code and VASP differed by 0.01 eV per atom on average in the coupling's effect on the formation energy.", "The hull is built from a list of measured and predicted phases of these elements, in the same method. Most of those were relaxed by a learned potential and then loosely by DFT, which in a few left the potential's cell as it was.", "In our tests the cohesive energies of 22 transition metals missed by 0.4 eV per atom on average, and a compound carries its elements' errors in proportion.", "The states at the Fermi level are averaged over about 0.1 eV.", "The formation energy is relative to fcc Rh, fcc Pt and grey Sn.", "Our list of phases has no other structure of this formula, so none was compared.", "r²SCAN puts grey tin, the reference for Sn, about 0.1 eV per atom too far below white tin, the metal (against the real difference in Mehl et al., arXiv:2010.07168). So a metal's formation energy can be about 0.1 eV too high for each Sn atom, as our fit to measured intermetallics also finds, with a wide scatter. That changes its energy above the hull only where elemental Sn is a competing phase."], "values": {"formation_energy_eV_per_atom": -0.435, "energy_above_hull_meV_per_atom": 0, "cohesive_energy_eV_per_atom": 4.46, "band_gap_eV": 0.0, "states_at_fermi_level_per_eV_per_atom": 0.27, "unenhanced_sommerfeld_coefficient_mJ_per_K2_per_mol_of_atoms": 0.64, "density_g_per_cm3": 9.78, "volume_Å3_per_atom": 21.87, "magnetic_order": "none", "formation_energy_with_spin_orbit_eV_per_atom": -0.423, "band_gap_with_spin_orbit_eV": 0.0, "states_at_fermi_level_with_spin_orbit_per_eV_per_atom": 0.27, "dimensions_of_bonding": 3, "is_polar": false, "nearest_neighbours_Å": {"Rh–Sn": 2.75, "Pt–Sn": 2.79}, "neighbours": {"Rh": "8 Sn at 2.75 Å [cube]", "Pt": "8 Sn at 2.79 Å [cube]", "Sn": "2 Rh at 2.75 Å, 2 Pt at 2.79 Å and 6 Sn (1 at 3.15, 4 at 3.20 and 1 at 3.27 Å)"}, "lowest_mixture_of_other_formulas": [{"formula": "PtSn2", "space_group": "Fm-3m", "share_of_atoms": 0.5, "formation_energy_eV_per_atom": -0.438, "structure_is_from": "the Materials Project"}, {"formula": "RhSn2", "space_group": "Fm-3m", "share_of_atoms": 0.5, "formation_energy_eV_per_atom": -0.407, "structure_is_by_analogy": true}], "energy_above_that_mixture_meV_per_atom": -12}, "structure": {"cell": {"a": 4.521, "c": 6.421}, "sites": [["Rh", "1a", 0, 0, 0], ["Pt", "1d", 0.5, 0.5, 0.5], ["Sn", "4i", 0, 0.5, 0.2451]], "relaxed_in": "r²SCAN", "before_relaxation": {"source": "a calculated one from the Alexandria database", "space_group": "P4/mmm", "cell": {"a": 4.579, "c": 6.445}, "sites": [["Rh", "1a", 0, 0, 0], ["Pt", "1d", 0.5, 0.5, 0.5], ["Sn", "4i", 0, 0.5, 0.2449]]}}, "notes_on_the_results": {"notes": ["The relaxed crystal is itself among the listed phases, one from Alexandria.", "No lower state came from starting with parallel or opposed spins."]}, "run_times": {"relaxation_and_ground_state": ["The learned potential PET-MAD, first guess at the structure, which DFT may not use (6 atoms): 16 s on 4 vCPUs (AMD EPYC).", "Our DFT code, r²SCAN single point, 10 runs: from 9 s (6 atoms, 64 k-points, spin-polarised) to 28 s (12 atoms, 128 k-points, spin-polarised, light settings) on 4 vCPUs (AMD EPYC), summing to 2.6 min.", "Our DFT code, r²SCAN relaxation (6 atoms, 256 k-points, 4 steps): 17 s on 4 vCPUs (AMD EPYC).", "Our DFT code, r²SCAN single point with band energies (6 atoms, 360 k-points, bands at 160 k-points): 17 s on 4 vCPUs (AMD EPYC).", "Our DFT code, r²SCAN single point with density of states (6 atoms, 245 k-points, 1,960-point k-mesh for the density of states): 15 s on 4 vCPUs (AMD EPYC).", "Our DFT code, r²SCAN+SOC single point with density of states (6 atoms, 245 k-points, 1,960-point k-mesh for the density of states): 21 s on 16 vCPUs (AMD EPYC).", "Together these used 20 vCPU-minutes."]}}